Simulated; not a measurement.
{"formula": "Na2LiCeI6", "space_group": "R3", "property": "effective masses", "method": {"name": "r²SCAN+U without spin–orbit coupling or phonons, as the bare bands' conductivity masses, averaged over each edge's carriers at 300 K", "program": "The DFT code and BoltzTraP2 26.3.1"}, "notes": ["A carrier's mass is the harmonic mean over directions.", "The distance to the next band is the least at one k-point, among the states within 0.1 eV of the edge.", "A density-of-states mass is that of one band with both spins which would hold as many carriers.", "The moments are held in their order, which a real crystal may have lost at 300 K. Another order, even of nearly the same energy, can halve or double a heavy mass.", "Values are capped at 50 mₑ. A heavier mass is only rough, and the interpolation's noise can make it far too light.", "These masses can depend strongly on the U, and with the same U two codes differed by a quarter in one of our tests. Real carriers in such a crystal may hop as small polarons, which are left out.", "Coordinates of k are in the reciprocal axes of the conventional cell.", "The remaining notes are on the crystal's structure and ground state.", "In our tests on UO₂, CeO₂ and CeF₃, the gap in r²SCAN+U was about 1 to 3 eV too narrow (against the measured gaps in Chen and Kaltsoyannis, J. Phys. Chem. C 126, 11426, 2022; Lukens et al., Chemical Science, 2023; and Itoh et al., Journal of Luminescence, 2009).", "With spin–orbit coupling a gap in r²SCAN+U is usually too narrow, so it needn't be nearer the real one than the gap without.", "r²SCAN+U can choose the wrong magnetic order, or give one to a crystal that really has none."], "caution": "Some of these results are doubtful; see the notes after them.", "values": {"electron_mass_mₑ": "over 50", "electron_masses_by_direction_mₑ": {"in the ab plane": "over 50", "along c": "over 50"}, "electron_density_of_states_mass_mₑ": 24, "effective_density_of_conduction_states_at_300_K_per_cm3": 3e+21, "conduction_bottom_at": "zone-boundary point k = (0, 0, 1.5)", "distance_to_the_next_conduction_band_of_its_spin_eV": 0.0, "distance_to_the_conduction_bottom_of_the_other_spin_eV": 0.88, "hole_mass_mₑ": "over 50", "hole_masses_by_direction_mₑ": {"in the ab plane": "over 50", "along c": "over 50"}, "hole_density_of_states_mass_mₑ": 22, "effective_density_of_valence_states_at_300_K_per_cm3": 2.5e+21, "valence_top_at": "zone-boundary point k = (0, 0, 1.5)", "distance_to_the_next_valence_band_of_its_spin_eV": 0.5, "distance_to_the_valence_top_of_the_other_spin_eV": 0.48}, "structure": {"cell": {"a": 7.891, "c": 21.553}, "sites": [["Na", "3a", 0, 0, 0], ["Na", "3a", 0, 0, 0.4969], ["Li", "3a", 0, 0, 0.1933], ["Ce", "3a", 0, 0, 0.6866], ["I", "9b", 0.0256, 0.6858, 0.2629], ["I", "9b", 0.0336, 0.3484, 0.7664]], "relaxed_in": "r²SCAN+U (U = 1 eV on Ce)", "starting_structure": "a calculated one from the Alexandria database"}, "ground_state": {"method": "r²SCAN+U", "program": "dft", "energy_above_hull_meV_per_atom": 24, "magnetic_order": "ferromagnetic", "kind_of_order_is_decided_in_this_method": false}, "notes_on_the_results": {"notes": ["Spin–orbit coupling, which is left out, takes much of r²SCAN+U's gap, so the real masses may be far from these, and even several times lighter.", "Electrons, whose edge lies at the zone-boundary point k = (0, 0, 1.5): 150 mₑ in the ab plane and 74 along c, with a harmonic mean of 110. Their density-of-states mass, that of one band with both spins which would hold as many carriers as all their valleys do, is 24.1 mₑ. At the edge's own wavevector, the next band of its spin lies 0.04 eV higher. Among the states within 0.1 eV of the edge, that vertical distance falls to zero. The other spin's edge lies about 0.88 eV higher.", "Holes, whose edge lies at the zone-boundary point k = (0, 0, 1.5): 67000 mₑ in the ab plane and over 100000 along c, with a harmonic mean of 95000. Their density-of-states mass, that of one band with both spins which would hold as many carriers as all their valleys do, is 21.6 mₑ. At the edge's own wavevector, the next band of its spin lies 0.65 eV lower. Among the states within 0.1 eV of the edge, that vertical distance falls to about 0.50 eV. The other spin's edge lies about 0.48 eV lower.", "HSE06 puts the conduction bottom at zone-boundary point k = (0.5, 0, 0.5), so the electrons' masses may differ from these.", "HSE06 puts the valence top at Γ, so the holes' masses may differ from these.", "The gap of these bands, 2.10 eV, is well under HSE06's, 4.17, so their edges may be other states than the real ones, or have other shapes.", "The conduction band may be cerium's 4f, which r²SCAN misplaces.", "The interpolation failed our checks on a uniform k-mesh of 162 points, so these masses are from one of 432, with any finer points near the band edges.", "A check of the slopes at some points suggests that the interpolation makes the electrons about 10% too heavy.", "A check of the slopes at some points suggests that the interpolation makes the holes about 8% too light.", "The remaining notes are on the crystal's structure and ground state.", "The competing phase LiI in space group P6_3mc has its ions in tetrahedra, and isn't the usual form, which is rock salt.", "The magnetic order is undecided, since the lowest states are too close to rank with confidence. The spins lie 7.9 Å or more apart and hardly couple, so they would be paramagnetic at all but the lowest temperatures."], "on_the_method": {"known_error": "We have no test on magnets or on bands as narrow as its electrons' and holes', whose masses depend strongly on the functional and the U, and whose real carriers often hop as small polarons."}}, "run_times": {"this_property": ["r²SCAN+U single point with band energies, 10 runs (10 atoms, 100 k-points, spin-polarised): from 39 s (bands at 57 k-points) to 4.4 min (bands at 320 k-points) on 16 vCPUs (Intel Xeon), summing to 22 min.", "BoltzTraP2, band interpolation and Boltzmann transport, 2 runs (10 atoms, 5 bands): 3 s (30 irreducible k-points) and 3 s (95 irreducible k-points) on 4 vCPUs (Intel Xeon).", "Together these used 5.8 vCPU-hours."]}}